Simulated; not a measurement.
{"formula": "TaNbC2", "space_group": "R-3m", "property": "Bader charges", "method": {"name": "r²SCAN, with Bader's analysis of the density", "program": "our DFT code", "known_error": "In our tests on over 100 crystals, our DFT code's and VASP's mean charges of an element differed by 0.01 e in the median, and by about 0.3 e at most, in perchlorates, where our DFT code's match a calculation with all the electrons."}, "notes": ["A Bader charge is not an oxidation state: in a salt it's usually smaller, and in an alloy it also counts how the atoms share the space.", "Our own script averages the atoms' charges, and gives any maximum of the density on a bond between two like atoms of a non-metal or metalloid to those atoms.", "Electrons between the atoms, as in an electride, count as an atom's unless the density has a maximum there.", "The values leave out spin–orbit coupling."], "structure": {"cell": {"a": 3.162, "c": 15.501}, "sites": [["Ta", "3a", 0, 0, 0], ["Nb", "3b", 0, 0, 0.5], ["C", "6c", 0, 0, 0.2516]], "relaxed_in": "r²SCAN", "starting_structure": "a calculated one from the Materials Project"}, "values": {"mean_charges_e": {"Ta": 2.04, "Nb": 1.82, "C": -1.93}, "mean_basin_volumes_Å3": {"Ta": 10.6, "Nb": 10.9, "C": 11.6}}, "ground_state": {"method": "r²SCAN", "program": "our DFT code", "energy_above_hull_meV_per_atom": 18, "magnetic_order": "none"}, "notes_on_the_results": {"notes": ["The remaining notes are on the crystal's structure and ground state.", "The crystal lies 18 meV per atom above another structure of this formula, one from our own calculations in space group P6_3/mmc."]}, "run_times": {"this_property": ["Our DFT code, r²SCAN single point with Bader charges (4 atoms, 5,324 k-points): 12 s on 4 vCPUs (AMD EPYC)."]}}